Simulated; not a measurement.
{"formula": "NaOsO3", "space_group": "Pnma", "property": "the thermal expansion, the Grüneisen parameter, and the volume and bulk modulus when warm", "method": {"name": "quasi-harmonic phonons, starting from the crystal as relaxed in r²SCAN", "program": "The DFT code; the learned potential PET-OMat", "settings": {"functional": "r2SCAN", "axes": false}, "run_in": "r²SCAN", "by_quantity": ["bulk modulus: r²SCAN, Reuss's bound at 300 K", "Grüneisen parameter: r²SCAN, quasi-harmonic to first order, at 300 K", "heat capacity: r²SCAN, quasi-harmonic to first order, at constant pressure, with the electrons' part, if any, at 300 K", "linear thermal expansion: r²SCAN, quasi-harmonic to first order, at 300 K; a mean over directions", "mean linear thermal expansion: r²SCAN, quasi-harmonic to first order; a mean over directions"], "in_general": "Phonons at a few wavevectors are calculated with the crystal pulled and pushed, after relaxing it in the chosen functional. Grüneisen's relation gives the expansion, at the volume of 0 K. Further anharmonicity and magnetic disorder are left out. For 50 simple crystals at 300 K, PBEsol and r²SCAN were typically 5–10% off measurement, and one time in ten a quarter off (Adachi, 2009; Corruccini and Gniewek, 1961; others). The DFT code gives the forces and stresses. Our own scripts take the compliance and the phonons by finite differences, and sum over the modes. Learned potentials, on structures that they relaxed, usually guide the choice of wavevectors and swelling.", "caveats": ["Learned potentials only chose its wavevectors and screened its stability.", "This first-order formula was chosen here over the full quasi-harmonic one because it matched measured expansions better, and this crystal may have been among those compared."]}, "structure": {"cell": {"a": 5.376, "b": 7.562, "c": 5.314}, "sites": [["Na", "4c", 0.0387, 0.25, 0.491], ["Os", "4a", 0, 0, 0], ["O", "4c", 0.4869, 0.25, 0.5813], ["O", "8d", 0.2087, 0.5413, 0.7071]], "relaxed_in": "r²SCAN", "starting_structure": "a calculated one from the Materials Project"}, "values": {"mean_linear_thermal_expansion_at_300_K_by_r²SCAN_in_10⁻⁶/K": 9.6, "mean_linear_thermal_expansion_from_300_to_1000_K_by_r²SCAN_in_10⁻⁶/K": 11.1, "mean_Grüneisen_parameter_at_300_K_by_r²SCAN": 1.57, "thermal_pressure_coefficient_at_300_K_by_r²SCAN_in_MPa/K": 4.7, "Reuss_bulk_modulus_at_300_K_by_r²SCAN_in_GPa": "160.6 (and 167.2 at 0 K without vibrations)", "heat_capacity_at_constant_pressure_at_300_K_by_r²SCAN_in_J/(K·mol_of_atoms)": 19.9, "volume_at_300_K_with_vibrations_by_r²SCAN_in_Å³_per_atom": "10.95 (and 10.80 without them)", "mean_linear_thermal_expansion_at_300_K_in_the_full_quasi-harmonic_approximation_by_r²SCAN_in_10⁻⁶/K": 10.0, "share_of_the_positive_part_of_the_expansion_at_300_K_that_modes_with_a_negative_Grüneisen_parameter_cancel_by_r²SCAN_in_%": 0}, "notes_on_the_results": {"notes": ["Thermal expansion, quasi-harmonic to first order, in the DFT code with r²SCAN. The phonons are frozen waves at one special wavevector, in a supercell of 40 atoms, with the crystal pulled and pushed by up to 0.8%. The wavevectors were chosen by the learned potential PET-OMat, which gives 11.2 × 10⁻⁶/K for the mean coefficient, on a structure that the potential relaxed and DFT didn't. In our tests such a set typically missed a denser one's mean coefficient by 1%, and one time in ten by 4%.", "At 300 K the mean linear coefficient is 9.6 × 10⁻⁶/K. The mean coefficient is 4.0 at 100 K, 7.9 at 200 K, 10.5 at 400 K, 11.0 at 500 K, 11.4 at 700 K, 11.7 at 1000 K and 11.8 at 1300 K, and averages 11.1 from 300 to 1000 K. The modes and the stiffness are kept as at 0 K, so a real crystal's coefficient usually rises further when hot.", "At 300 K the coefficient is the mean Grüneisen parameter, 1.57, times the heat capacity, 2.99 J/(K cm³), over three times the bulk modulus, 163.1 GPa by Reuss's bound, all at the volume that zero-point motion gives at 0 K. The first two multiply to the thermal pressure coefficient, by which the pressure rises at fixed volume: 4.70 MPa/K. The full quasi-harmonic approximation, which lets the crystal soften as it swells and here, as a simplification, takes each frequency as a straight line in the strain, gives 10.0 × 10⁻⁶/K, and in insulators tends to overshoot.", "The lowest third of the modes, at 157 cm⁻¹ on average and with 41% of their kinetic energy on Os, have a Grüneisen parameter of 1.61, and add 4.0 × 10⁻⁶/K to the mean coefficient. For the middle third (286 cm⁻¹, 66% on O) those are 1.66 and 3.7, and for the highest (577 cm⁻¹, 96% on O) 1.36 and 2.0. In our test, a finer set of wavevectors typically moved such a parameter by under 0.1, but by up to 0.4, and a frequency by up to 6%. Modes with a negative Grüneisen parameter cancel under 1% of what the rest adds.", "Zero-point motion changes the static crystal's volume by +0.84%, and warming to 300 K by a further +0.49%, which makes 10.95 Å³ per atom. That takes the bulk modulus from the static crystal's 167.2 GPa to 160.6. The heat capacity at 300 K is 19.6 J/(K·mol of atoms) at constant volume, and 19.9 at constant pressure.", "The calculated modes' frequencies follow, in cm⁻¹ at the volume of 0 K, with each one's Grüneisen parameter under an even pressure in brackets. At q = (0, 0, 1/2): 2 × 89 (−0.02), 2 × 111 (1.19), 2 × 132 (0.98), 2 × 146 (1.13), 2 × 148 (1.27), 2 × 168 (1.88), 2 × 175 (1.67), 2 × 191 (3.24), 2 × 201 (2.17), 2 × 214 (2.80), 2 × 226 (1.67), 2 × 228 (2.05), 2 × 242 (2.17), 2 × 268 (1.04), 2 × 279 (1.40), 2 × 289 (1.18), 2 × 306 (2.50), 2 × 320 (2.14), 2 × 347 (1.18), 2 × 359 (1.18), 2 × 361 (1.01), 2 × 372 (1.85), 2 × 406 (1.30), 2 × 416 (1.12), 2 × 584 (1.96), 2 × 673 (1.47), 2 × 689 (1.41), 2 × 708 (1.37), 2 × 769 (0.98), 2 × 790 (0.94). Here q is in the reciprocal axes of the conventional cell.", "In DFT the crystal is stable at the wavevectors that were calculated, near the volume that zero-point motion gives it, and hasn't been tested elsewhere. It is stable throughout the zone in the learned potential PET-OMat, on a structure that the potential relaxed and DFT didn't. Left out are defects, melting and other changes of phase, and any anharmonicity beyond the modes' shift with strain. The spins keep their order at 0 K, so what its loss does to the volume, which makes Invar and other magnets shrink, is left out too."], "on_the_method": {"caveats": ["The wavevectors were chosen by the learned potential PET-OMat, which gives 11.2 × 10⁻⁶/K for the mean coefficient, on a structure that the potential relaxed and DFT didn't. In our tests such a set typically missed a denser one's mean coefficient by 1%, and one time in ten by 4%.", "For the middle third (286 cm⁻¹, 66% on O) those are 1.66 and 3.7, and for the highest (577 cm⁻¹, 96% on O) 1.36 and 2.0. In our test, a finer set of wavevectors typically moved such a parameter by under 0.1, but by up to 0.4, and a frequency by up to 6%."]}}, "run_times": {"this_calculation": ["The learned potential PET-OMat, relaxation, and quasi-harmonic phonons in supercells (20-atom unit cell): 71 s on 4 vCPUs (Intel Xeon).", "r²SCAN single point, 42 runs (spin-polarised): from 11 s (20 atoms, 240 k-points) to 2.6 min (40 atoms, 120 k-points) on 16 vCPUs, summing to 38 min.", "Together these used 10 vCPU-hours."]}}